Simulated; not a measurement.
{"formula": "La3AuGeS7", "space_group": "P6_3", "property": "spin–orbit splittings at the band edges", "method": {"name": "r²SCAN with spin–orbit coupling", "program": "dft", "known_error": "In our tests on 11 semiconductors with no atom heavier than tellurium, r²SCAN's split-off energies were typically 5% under the measured ones (in Carrier and Wei, arXiv:cond-mat/0403409), while its gaps are usually too narrow, and its spin splittings have had only one test against measurement (Sakano et al., arXiv:1205.3005)."}, "notes": ["The bands, and so the gap, were made self-consistent with spin–orbit coupling, with no atom moved.", "Coordinates of k are in the reciprocal axes of the conventional cell.", "The remaining notes are on the crystal's structure and ground state.", "The gap in r²SCAN is typically 20 to 30% too narrow, by our tests.", "With spin–orbit coupling a gap in r²SCAN is usually too narrow, so it needn't be nearer the real one than the gap without."], "structure": {"cell": {"a": 10.455, "c": 5.931}, "sites": [["La", "6c", 0.1245, 0.358, 0], ["Au", "2a", 0, 0, 0.4753], ["Ge", "2b", "1/3", "2/3", 0.5855], ["S", "2b", "1/3", "2/3", 0.2163], ["S", "6c", 0.0913, 0.2642, 0.486], ["S", "6c", 0.1104, 0.5874, 0.7353]], "relaxed_in": "r²SCAN", "starting_structure": "a guess, made by putting other elements into another crystal's structure, and relaxing or resizing it with learned potentials"}, "values": {"r²SCAN_gap_without_the_coupling_eV": 2.14, "r²SCAN_gap_with_the_coupling_eV": 2.01, "valence_top_at": "near k = (0.17, 0.33, 0)", "conduction_bottom_at": "K", "valence_spin_splitting_meV": 10, "valence_spin_splitting_coefficient_α_eV_Å": 0.06, "conduction_spin_splitting_meV": 0}, "ground_state": {"method": "r²SCAN", "program": "dft", "energy_above_hull_meV_per_atom": 0, "magnetic_order": "none"}, "notes_on_the_results": {"notes": ["Without the coupling, neither edge is a threefold level that lies clear of the other bands, so no split-off energy is given.", "Spins at the valence edge: the band's two branches lie 10 meV apart. The edge lies 0.116 Å⁻¹ from M, where time reversal makes them meet, and 3.8 meV higher than the band there. Near M they part by 2αk, with a linear coefficient α of 0.06 eV Å across [0 0 1] and under 0.05 along it. The spins point towards the point or away from it, in a radial pattern, one way where k lies along [2 −1 0] and the other way where it lies across that. Their component along any one axis makes up at most 49% of their squared length, with each direction of k weighted by its splitting squared. The points that are equivalent to it, or nearly, have other axes, and over them all the share is 45%. Rashba's pattern makes up 0% of the spins' squared length, with the same weights.", "Spins at the conduction edge: the band's two branches lie within 1 meV of each other. The edge is a valley away from the k-points at which time reversal makes them meet, so it has no linear coefficient."]}, "run_times": {"this_property": ["r²SCAN+SOC single point with band energies (24 atoms, 36 k-points, with a search for the band edges over many further k-points): 2.3 min on 16 vCPUs (AMD EPYC)."]}}